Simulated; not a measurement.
{"step": "Ru(CH2CHCHCH2)(PhEt)* → Ru(CH2CHCHCH2)* + PhEt*", "abbreviations": {"PhEt": "ethylbenzene, C8H10"}, "face": "Ru(10-11)", "about": "Part of a network of reactions for the thermal atomic layer deposition of Ru on itself. The slab was cut from the crystal at rev-vdW-DF2's lattice (a = 2.711, c = 4.276 Å), and is 6.5 Å thick, with its lowest 50% of atoms held. In rev-vdW-DF2 its surface energy is 10% above that of the lowest face that was tried, (0001). In rev-vdW-DF2's tests of this slab with Cl, CO and an adatom, a finer k-mesh than the energies' moved an energy of adsorption by up to 0.02 eV (1.0%), a wider cell (where the site was the same) by 0.008 eV (0.4%), and more held layers by 0.09 eV (4.8%), where the percentages are of those energies' mean size.", "method": "Plane-wave PAW DFT in our DFT code. rev-vdW-DF2 made the structures and vibrations, from starts that learned potentials proposed, and r²SCAN+rVV10, optB88-vdW and RPBE are single points on those structures. optB88-vdW is close kin to rev-vdW-DF2, so their agreement shows little, and RPBE has no dispersion, so it binds large fragments too weakly. A star marks what is adsorbed. Each fragment is alone in its cell on a clean face, where a film that grows is crowded and rough. Energies are electronic, with no zero-point energy unless they say so. The slab is Ru96, with its lowest 48 atoms held, in a cell of 1.59 nm² by 25 Å, with a dipole correction. Its k-mesh is 2×2 shifted for structures and 2×2 shifted for energies, which are extrapolated from a Gaussian smearing of 0.2 eV. Each energy had a search for lower electronic states. rev-vdW-DF2's also tested for a magnet, and the other methods have spin only where it found one. Wavenumbers are with the slab held still, so by the reduced mass the stretch of a bond to one of its atoms is too low, by up to about half where that atom is much the lighter. Reactants and products are each at their lowest found, and apart, from runs that aren't among those timed here. For a metal complex that any cycle doses, a whole silane, H2, O2, O3 and N2O, that is only among the forms in which it lands from the gas. Free molecules and solids were relaxed in rev-vdW-DF2 too, in cells and meshes of their own, and each method has one cutoff for them and the slab. Atoms count as bonded within 1.22 times the sum of their covalent radii plus 0.1 Å, and hollows of different stacking aren't told apart.", "search": "The learned potential PET-MAD began 32 scans, and refined the lowest, which it also tried at 24 other places. Another learned potential climbed from 32 copies of the lowest tops. A second search began from a low pose of Ru(CH2CHCHCH2)(PhEt)* that DFT had relaxed. DFT tried 6 of the lowest paths, and a lower one may exist. Moves between sites and conformers are taken to be faster than the step. One calculator jumped between all these structures, which is the likely cause of any warning on its trajectory's energy.", "known_errors": ["Against 15 barriers of small molecules on Ru, Rh, Ir and NiAl, derived from measurements (three are those of functionals that match molecular beams, one of them RPBE), the mean absolute error was 0.41 eV (46% of the mean size) in rev-vdW-DF2, 0.50 (55%) in r²SCAN+rVV10, 0.35 (39%) in optB88-vdW and 0.16 (18%) in RPBE. On average rev-vdW-DF2 put the 7 from the gas 0.56 eV (77%) too low, the 5 splittings on the surface 0.29 eV (31%) too low and the 3 recombinations 0.28 eV (22%) too high. In rev-vdW-DF2, 29 differences between them of over 0.2 eV (0.87 on average) were 58% off, and 86% had the right sign. So rev-vdW-DF2 missed our pass mark (0.2 eV and 25%, with differences under 50% off and 85% right in sign). RPBE met it. Trends between faces are barely tested. No measured case had a halogen, a precursor or a large ligand, or was on Mo or a silicide.", "In all 26 whole reactions that were checked against tabulated enthalpies (of metal halides, carbonyls and RuO₄), all four methods put the way from the gaseous precursor to the film too far uphill, by a mean 1.6 to 1.9 eV a molecule (47% to 57% of the mean size). Their spread doesn't show this error, and how it's shared among the steps is unknown.", "A random 162 steps were searched again on PET-MAD alone, about three times as hard and from another seed. In rev-vdW-DF2 its top was over 0.1 eV lower (about 14% of a typical barrier) in 24, and that much higher in 11. Only 10 of the lower ones were converged saddles that lead to the products, and those were at most 0.5 eV lower.", "As a test of the program alone, VASP made r²SCAN+rVV10 single points on the same structures for 1099 steps of smaller fragments without spin. Its barriers differed from our DFT code's by a mean 0.004 eV (0.6% of their mean size), and by at most 0.03."], "outcome": "The top is a saddle that was converged on DFT's forces, with a negative curvature along its mode. DFT relaxations from its two sides gave the structures before and after it. Those could stop at 0.05 eV/Å, so either may be a shelf and no true minimum.", "top_above_the_reactants_eV": {"rev-vdW-DF2": 0.12, "r²SCAN+rVV10": 0.07, "optB88-vdW": 0.18, "RPBE": 0.3, "range": "0.23 eV, 137% of their mean size (0.11 eV without RPBE)"}, "top_above_the_free_molecule_eV": {"rev-vdW-DF2": -4.91, "r²SCAN+rVV10": -5.62, "optB88-vdW": -4.66, "RPBE": -1.66, "range": "3.96 eV, 94% of their mean size (0.96 eV without RPBE)", "signs": "agree"}, "reaction_energy_eV": {"rev-vdW-DF2": -0.35, "r²SCAN+rVV10": -0.39, "optB88-vdW": -0.35, "RPBE": -0.36, "range": "0.04 eV, 11% of their mean size (0.04 eV without RPBE)", "signs": "agree"}, "rates": {"about": "By transition-state theory, at kT/h over the highest in free energy of the top and the two sides, with no tunnelling, diffusion or count of equivalent paths. Where two fragments meet, a constant is per site, and is to be multiplied by both coverages. The adsorbate's atoms vibrate harmonically on a rigid slab, with imaginary modes and those under 50 cm⁻¹ raised to that, which understates the entropy of what is loosely bound.", "°C": [200, 300, 400], "forward": {"rev-vdW-DF2_zero_point_change_to_the_top_eV": -0.04, "rev-vdW-DF2_prefactor_over_the_top_at_300_°C_per_s": "1.7e+12", "log10_rate_constant_per_s": {"rev-vdW-DF2": [11.3, 11.5, 11.6], "r²SCAN+rVV10": [11.9, 12.0, 12.0], "optB88-vdW": [10.7, 11.0, 11.2], "RPBE": [9.4, 9.9, 10.3], "range": [2.5, 2.1, 1.7], "range_without_RPBE": [1.2, 1.0, 0.8]}}, "backward": {"rev-vdW-DF2_zero_point_change_to_the_top_eV": -0.06, "rev-vdW-DF2_prefactor_over_the_top_at_300_°C_per_s": "1.2e+12", "log10_rate_constant_per_s": {"rev-vdW-DF2": [7.6, 8.4, 9.0], "r²SCAN+rVV10": [7.8, 8.5, 9.1], "optB88-vdW": [7.0, 7.9, 8.5], "RPBE": [5.6, 6.8, 7.6], "range": [2.2, 1.7, 1.5], "range_without_RPBE": [0.8, 0.6, 0.6]}}, "from_the_gas": {"about": "Of an ideal gas that is trapped at every collision, and then either leaves or takes this step, on 15 sites a nm².", "collisions_per_site_and_s_at_10_Pa": [5000.0, 4500.0, 4200.0], "log10_chance_per_collision": {"rev-vdW-DF2": [0.0, 0.0, 0.0], "r²SCAN+rVV10": [0.0, 0.0, 0.0], "optB88-vdW": [0.0, 0.0, 0.0], "RPBE": [0.0, 0.0, 0.0], "range": [0.0, 0.0, 0.0], "range_without_RPBE": [0.0, 0.0, 0.0]}}}, "in_rev-vdW-DF2": {"apart": {"Ru(CH2CHCHCH2)(PhEt)*": "Ru to 5 Ru; C to 2 Ru (×2); C to 1 Ru (×6)", "Ru(CH2CHCHCH2)*": "Ru to 4 Ru; C to 2 Ru; C to 1 Ru", "PhEt*": "C to 1 Ru (×4); C to 2 Ru (×2)"}, "along_the_path": {"before": {"eV_against_the_top_on_the_structures_mesh": -0.16, "parting_Ru1–C28_Å": 2.44, "bonded": "Ru to 5 Ru; C to 2 Ru (×2); H to 1 Ru; C to 1 Ru (×7)"}, "top": {"eV_against_the_top_on_the_structures_mesh": 0.0, "parting_Ru1–C28_Å": 2.57, "bonded": "Ru to 5 Ru; C to 2 Ru (×2); H to 1 Ru; C to 1 Ru (×7)"}, "after": {"eV_against_the_top_on_the_structures_mesh": -0.41, "parting_Ru1–C28_Å": 3.23, "bonded": "Ru to 5 Ru; C to 2 Ru (×4); H to 1 Ru; C to 1 Ru (×5)"}}, "at_the_top": {"bonds_to_the_slab_Å": {"Ru1–Ru(s)": [2.33, 2.37, 2.82, 2.86, 2.91], "C2–Ru(s)": [2.16, 2.39], "H3–Ru(s)": [2.01], "C5–Ru(s)": [2.21, 2.51], "C7–Ru(s)": [2.22], "C19–Ru(s)": [2.21], "C20–Ru(s)": [2.21], "C22–Ru(s)": [2.45], "C24–Ru(s)": [2.15], "C26–Ru(s)": [2.45], "C28–Ru(s)": [2.2]}, "own_bonds_Å": {"C2–H3": 1.15, "C2–C5": 1.48, "C5–C7": 1.44, "Ru1–C9": 2.14, "C7–C9": 1.47, "C12–C16": 1.53, "C16–C19": 1.51, "C19–C20": 1.47, "C20–C22": 1.43, "C22–C24": 1.45, "C24–C26": 1.45, "C19–C28": 1.45, "C26–C28": 1.46}, "bader_charge_e": -0.88, "bader_charges_e": {"Ru1": 0.19, "C2": -0.25, "C5": -0.16, "C7": -0.1, "C9": -0.18, "C12": 0.03, "C16": 0.05, "C19": -0.09, "C20": -0.11, "C22": -0.1, "C24": -0.12, "C26": -0.13, "C28": -0.15}, "work_function_eV": {"clean": 5.2, "with_it": 4.07}, "d_band_centre_of_the_bonded_atoms_when_clean_eV": -1.38, "largest_move_of_a_slab_atom_Å": 0.23, "wavenumbers_cm-1": "65i 60 76 93 118 123 134 165 176 201 207 214 219 260 274 297 335 343 380 416 427 442 453 473 505 522 545 548 624 638 686 719 756 766 805 819 833 839 879 898 925 929 947 964 989 990 1016 1024 1033 1055 1072 1113 1114 1130 1174 1197 1254 1278 1296 1313 1329 1339 1349 1355 1362 1372 1383 1399 1410 1442 1446 2450 2583 2695 2716 2872 2930 2940 2956 2962 2993 2997 3004 3017 3022 3040 3043", "structure_Å": "Ru1 0.00 0.00 1.44; C2 4.32 -0.88 1.66; H3 5.38 -1.31 1.76; H4 4.27 -0.10 2.44; C5 3.34 -1.99 1.76; H6 3.79 -3.03 1.83; C7 2.02 -1.92 2.33; H8 1.58 -2.89 2.57; C9 1.35 -0.75 2.92; H10 0.73 -1.01 3.80; H11 2.01 0.11 3.13; C12 -3.80 -1.33 4.29; H13 -3.76 -2.34 4.71; H14 -4.83 -0.94 4.41; H15 -3.13 -0.68 4.87; C16 -3.38 -1.34 2.81; H17 -2.37 -1.78 2.70; H18 -4.07 -2.05 2.27; C19 -3.42 0.03 2.17; C20 -4.75 0.64 1.99; H21 -5.60 0.10 2.43; C22 -4.86 2.06 1.89; H23 -5.82 2.53 2.14; C24 -3.69 2.92 1.91; H25 -3.82 3.94 2.27; C26 -2.37 2.33 2.02; H27 -1.58 2.96 2.44; C28 -2.27 0.89 2.26; H29 -1.43 0.56 2.93; Ru(s) 1.24 0.92 -0.30; Ru(s) -0.70 -1.43 -0.31; Ru(s) -0.82 2.47 0.13; Ru(s) -2.54 0.27 0.16; Ru(s) 1.90 -1.62 0.13; Ru(s) 5.74 -1.29 -0.22; Ru(s) 3.78 0.47 0.07; Ru(s) 3.99 -3.38 -0.23; Ru(s) -5.19 0.78 -0.17; Ru(s) -3.48 2.91 -0.23"}}, "notes": ["Whatever has over nine atoms other than H is in a wider cell than the rest. Each energy is taken against its own cell's clean slab."], "notes_on_the_results": {"doubts": ["Ru(CH2CHCHCH2)(PhEt)* has a ring that lies on the slab, and holds its Ru by only one carbon, so it's well on the way to splitting."]}, "run_times": ["a search for a fragment's poses with the learned potential PET-MAD (125 atoms): 1,212 s on 16 vCPUs (AMD EPYC).", "a search for a step's saddles with the learned potential PET-MAD, 2 runs (125 atoms): 2,817 to 7,572 s each on 16 vCPUs (AMD EPYC, Intel Xeon).", "rev-vdW-DF2 search for a saddle and its ends in our DFT code, with the learned potential PET-MAD choosing the steps, 3 runs (125 atoms): 1,680 to 2,842 s each on 16 vCPUs (AMD EPYC, Intel Xeon).", "rev-vdW-DF2 relaxation of a slab in our DFT code (96 atoms): 107 s on 16 vCPUs (Intel Xeon).", "rev-vdW-DF2 single point on a slab in our DFT code, with a search for lower electronic states, 3 runs (96 to 125 atoms): 45 to 984 s each on 16 vCPUs (AMD EPYC, Intel Xeon).", "r²SCAN+rVV10 single point on a slab in our DFT code, with a search for lower electronic states, 2 runs (96 to 125 atoms): 330 to 422 s each on 16 vCPUs (AMD EPYC, Intel Xeon).", "optB88-vdW single point on a slab in our DFT code, with a search for lower electronic states, 2 runs (96 to 125 atoms): 58 to 183 s each on 16 vCPUs (AMD EPYC, Intel Xeon).", "RPBE single point on a slab in our DFT code, with a search for lower electronic states, 2 runs (96 to 125 atoms): 39 to 177 s each on 16 vCPUs (AMD EPYC, Intel Xeon).", "searches for saddles and their ends with a learned potential, and not DFT (125 atoms): 36 s on one shared H100.", "rev-vdW-DF2 force constants of an adsorbate by finite differences in our DFT code, 5 runs (125 atoms): 1,068 to 4,108 s each on 16 vCPUs (AMD EPYC, Intel Xeon)."]}